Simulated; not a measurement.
{"material": "P4₂/mnm TiO₂(100) on P6₃/mmc Co(10-11)", "what": "A dielectric film's permittivity, and the inverse capacitance of its ideal interface, calculated in r²SCAN+rVV10", "check_against_measurements": "The interface capacitance from this method failed its check against measurements, so it is only an ideal, abrupt interface's and shouldn't be taken for a real device's. On six measured capacitors it did worse than guessing, being about 60 m²/F too low for two of amorphous Al₂O₃, for which sapphire stood in, and from 7 too low to 9 too high for the others. The permittivities were far better than guessing, but also missed the bars that were set beforehand: the static one through a few crystals with soft modes, and the electronic one narrowly.", "cell": {"method": "Both lattices are from r²SCAN+rVV10 in VASP, and the electrode is strained to fit the film. This is the pair's smallest fit, whose faces needn't be those that would grow. The learned potential PET-MAD, with D3's dispersion, relaxed 32 placings and chose the endings and how the two lie. The potential has no spin, so it held the electrode rigid, with stand-ins for any Fe or Co. r²SCAN+rVV10 in our DFT code then relaxed the stack to 0.01 eV/Å, within any symmetry that it nearly had, and with the electrode's last 3 Å held where that potential left it. In DFT the electrode started as a ferromagnet. It wasn't searched for unstable modes, and nothing tests whether the two would react.", "film": {"bulk_lattice_lengths_A": [4.587, 4.587, 2.957], "atoms": 120, "thickness_between_outer_atoms_A": 22.6, "plane_at_the_interface_before_relaxing": "4 O"}, "electrode": {"bulk_lattice_lengths_A": [2.466, 2.466, 4.003], "atoms": 60, "thickness_between_outer_atoms_A": 9.9, "plane_at_the_interface_before_relaxing": "10 Co", "strain_in_the_plane": "+1.1% and −4.1%"}, "shortest_distance_across": "1.93 Å, from the electrode's Co to the film's O"}, "with_frozen_ions": {"method": "r²SCAN+rVV10, with electrons and then holes drawn in by a charged sheet over the film. The ions are frozen.", "program": "our DFT code", "no_value": "The gate changed the filling of the film's own levels by more than our limit, which is 2% of the added carriers, with both electrons and holes. That says nothing of a real stack's leakage, since this functional's gaps are too narrow and the levels may belong to the film's cut faces."}, "bulk_crystal": {"method": "The dielectric response of the film's bulk crystal in r²SCAN+rVV10, along the film's normal, at 0 K and in a fixed cell", "program": "our DFT code", "known_error": "Against measurements, the electronic value was 5% too high on average (41 crystals). The static one was a median of 5% off (43), but up to 60% too high where a mode is soft, and over three times too high in rutile.", "warnings": ["Some of these results are doubtful; see the notes after them."], "pressure_at_this_lattice_GPa": -1.0, "static_permittivity": 311.0, "electronic_permittivity": 6.61, "notes_on_the_results": {"warnings": ["The static dielectric tensor may be off by 0.2% because a polar mode is soft. Rerun with .accuracy('high') and without any SCF tolerance, then compare the two tensors."]}}, "structure": {"about": "As relaxed above. The first 120 atoms are the film's.", "cell_in_the_plane_A": [[5.915, 4.587], [-5.915, 4.587]], "symbols": "O Ti O O Ti O O Ti O O Ti O O Ti O O Ti O O Ti O O Ti O O Ti O O Ti O O Ti O O Ti O O Ti O O Ti O O Ti O O Ti O O Ti O O Ti O O Ti O O Ti O O Ti O O Ti O O Ti O O Ti O O Ti O O Ti O O Ti O O Ti O O Ti O O Ti O O Ti O O Ti O O Ti O O Ti O O Ti O O Ti O O Ti O O Ti O O Ti O O Ti O Co Co Co Co Co Co Co Co Co Co Co Co Co Co Co Co Co Co Co Co Co Co Co Co Co Co Co Co Co Co Co Co Co Co Co Co Co Co Co Co Co Co Co Co Co Co Co Co Co Co Co Co Co Co Co Co Co Co Co Co", "positions_A": "-2.95 6.03 39.67; -1.48 6.53 38.70; 2.96 3.14 37.91; -1.48 5.34 37.32; -2.95 4.29 36.46; 4.44 3.47 35.57; -2.95 5.78 35.03; -1.48 6.61 34.14; 2.96 2.99 33.25; -1.48 5.27 32.74; -2.95 4.32 31.87; 4.44 3.46 30.96; -2.95 5.75 30.45; -1.48 6.63 29.57; 2.96 2.96 28.66; -1.48 5.26 28.15; -2.95 4.33 27.30; 4.44 3.45 26.37; -2.95 5.74 25.85; -1.48 6.64 25.01; 2.96 2.97 24.07; -1.48 5.27 23.54; -2.95 4.34 22.70; 4.44 3.44 21.78; -2.95 5.71 21.19; -1.46 6.67 20.43; 2.96 3.02 19.46; -1.41 5.42 18.88; -2.95 4.42 18.38; 4.43 3.45 17.08; 0.00 1.44 39.67; 1.48 1.95 38.70; 0.00 3.14 37.91; -4.43 5.34 37.32; 0.00 8.88 36.46; 1.48 3.47 35.57; 0.00 1.19 35.03; 1.48 2.02 34.14; 0.00 2.99 33.25; -4.43 5.27 32.74; 0.00 -0.26 31.87; 1.48 3.46 30.96; 0.00 1.16 30.45; 1.48 2.05 29.57; 0.00 2.96 28.66; -4.43 5.26 28.15; 0.00 -0.25 27.29; 1.48 3.45 26.37; 0.00 1.15 25.85; 1.48 2.05 25.01; 0.00 2.97 24.08; -4.43 5.27 23.54; 0.01 -0.26 22.74; 1.48 3.44 21.78; 0.01 1.14 21.24; 1.46 2.09 20.43; -0.01 3.00 19.47; -4.50 5.42 18.88; -5.88 4.30 18.08; 1.49 3.45 17.08; 0.00 6.03 39.67; 1.48 6.53 38.70; 0.00 7.73 37.91; 1.48 5.34 37.32; 0.00 4.29 36.46; -4.43 3.47 35.57; 0.00 5.78 35.03; 1.48 6.61 34.14; 0.00 7.58 33.25; 1.48 5.27 32.74; 0.00 4.32 31.87; -4.43 3.46 30.96; 0.00 5.75 30.45; 1.48 6.63 29.57; 0.00 7.55 28.66; 1.48 5.26 28.15; 0.00 4.34 27.29; -4.43 3.45 26.37; 0.00 5.74 25.85; 1.49 6.65 25.01; 0.00 7.56 24.08; 1.48 5.27 23.55; 0.00 4.33 22.74; -4.44 3.43 21.79; 0.00 5.73 21.24; 1.47 6.63 20.44; 0.02 7.59 19.47; 1.49 5.36 18.85; -0.03 4.30 18.08; -4.27 3.53 17.25; 2.96 6.03 39.67; -1.48 1.95 38.70; -2.95 3.14 37.91; 4.44 5.34 37.32; 2.96 4.29 36.46; -1.48 3.47 35.57; 2.96 5.78 35.03; -1.48 2.02 34.14; -2.95 2.99 33.25; 4.44 5.27 32.74; 2.96 4.32 31.87; -1.48 3.46 30.96; 2.96 5.75 30.45; -1.47 2.04 29.57; -2.95 2.96 28.66; 4.44 5.26 28.15; 2.96 4.34 27.30; -1.48 3.45 26.37; 2.96 5.74 25.85; -1.48 2.06 25.01; -2.95 2.97 24.07; 4.44 5.27 23.55; 2.96 4.34 22.73; -1.47 3.43 21.79; 2.96 5.70 21.22; -1.46 2.04 20.44; -2.95 3.03 19.58; 4.43 5.36 18.85; 2.96 4.38 18.22; -1.64 3.53 17.25; -0.59 0.64 6.00; -0.59 7.35 6.32; 4.14 4.21 7.91; -1.77 6.34 8.23; -0.59 7.74 9.84; -0.59 5.32 10.14; -1.78 6.69 11.76; 5.33 4.27 12.01; -0.59 5.66 13.67; 4.13 3.20 13.90; 5.29 4.60 15.59; -0.57 6.72 15.81; -4.14 5.23 6.00; 1.78 7.35 6.32; -5.32 4.21 7.91; 0.59 6.34 8.23; 1.78 7.75 9.85; 1.78 5.32 10.13; 0.59 6.72 11.77; -4.12 4.29 12.05; 1.75 5.68 13.67; 0.58 7.84 13.96; -4.16 4.69 15.65; 1.76 6.72 15.93; -1.77 5.23 6.00; -1.77 2.77 6.32; -2.95 4.21 7.91; 2.96 6.34 8.23; -1.77 3.16 9.85; 4.14 5.32 10.13; 2.96 6.72 11.77; -1.79 4.29 12.05; 4.17 5.68 13.67; -2.95 3.16 14.00; -1.75 4.69 15.65; -1.76 2.13 15.93; 2.96 5.23 6.00; 2.96 2.77 6.32; 1.78 4.21 7.91; 1.78 1.75 8.23; 2.96 3.16 9.85; -2.95 5.30 10.12; 1.78 2.10 11.76; 2.96 4.30 12.04; -2.95 5.66 13.80; 1.79 3.20 13.90; 2.96 4.77 15.42; -2.95 6.89 15.94; 0.59 5.23 6.00; 0.59 2.77 6.32; -0.59 4.21 7.91; -0.59 1.75 8.23; 0.60 3.16 9.84; 0.60 0.73 10.14; -0.58 2.13 11.77; 0.59 4.27 12.01; 0.60 1.08 13.67; -0.58 3.26 13.96; 0.63 4.60 15.59; 0.57 2.13 15.81"}, "run_times": ["structure search with the learned potential PET-MAD and D3 (180 atoms): 239 s on 16 vCPUs (Intel Xeon).", "r²SCAN+rVV10 relaxation of the stack in our DFT code (180 atoms): 1,418 s on 32 vCPUs (AMD EPYC).", "r²SCAN+rVV10 gating of the stack with frozen ions in our DFT code, 2 runs (180 atoms): 1,601 to 2,042 s each on 60 vCPUs (Intel Xeon).", "r²SCAN+rVV10 dielectric response of the bulk crystal in our DFT code (6 atoms): 30 s on 16 vCPUs (Intel Xeon)."]}